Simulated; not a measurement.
{"formula": "YFe4Ge6", "space_group": "I-42m", "property": "electric field gradients and quadrupole couplings", "method": {"name": "r²SCAN", "program": "dft", "known_error": "In our tests on 74 crystals, none a known magnet or with a U, 83 quadrupole couplings lay typically 10% from the measured ones, but small ones can be far off, and in four salts with nearly degenerate d orbitals Fe's Mössbauer splittings were mostly 1.6 to 3 times too large."}, "notes": ["The gradients are for atoms at rest. Vzz is the tensor's principal value of largest size. A coupling is the size of eQVzz/h, for the isotope's tabulated quadrupole moment Q (Stone, IAEA, INDC(NDS)-0833, 2021). A site's number counts its element's sites in the structure's order.", "The remaining notes are on the crystal's structure and ground state.", "r²SCAN puts the magnetic metals Cr, Fe and Co too low in energy beside many of their compounds, so one that has been made can seem unstable, most of all where that element is among its competing phases.", "r²SCAN can give a metal moments that are too large, or that the real one lacks, and can choose the wrong order."], "caution": "Some of these results are doubtful; see the notes after them.", "structure": {"cell": {"a": 6.237, "c": 8.692}, "sites": [["Y", "2a", 0, 0, 0], ["Fe", "8i", 0.1607, 0.1607, 0.4136], ["Ge", "4c", 0, 0.5, 0], ["Ge", "8i", 0.1857, 0.1857, 0.7018]], "relaxed_in": "r²SCAN", "starting_structure": "a calculated one from the Open Quantum Materials Database"}, "values": {"sites": {"Y": {"Vzz_1e21_V_per_m2": 8.96, "asymmetry": 0.26}, "Fe": {"Vzz_1e21_V_per_m2": 4.09, "asymmetry": 0.37}, "Ge1": {"Vzz_1e21_V_per_m2": 11.5, "asymmetry": 0.3, "Vzz_axis": "along c", "isotope": "73Ge", "quadrupole_coupling_size_MHz": 54.6, "highest_NQR_line_MHz": 9.04}, "Ge2": {"Vzz_1e21_V_per_m2": -18.6, "asymmetry": 0.04, "Vzz_axis": "towards a neighbouring Fe", "isotope": "73Ge", "quadrupole_coupling_size_MHz": 88.3, "highest_NQR_line_MHz": 14.7}}}, "ground_state": {"method": "r²SCAN", "program": "dft", "energy_above_hull_meV_per_atom": 108, "magnetic_order": "antiferromagnetic"}, "notes_on_the_results": {"notes": ["By Löwdin's projections, Ge1's p orbital along the axis of Vzz holds 0.80 electrons, and the two across it 1.01 each on average; Ge2's p orbital along the axis of Vzz holds 1.11 electrons, and the two across it 0.84 each on average. These counts move charge from anions to cations, so they compare only between sites with like neighbours, and to about 0.03 electron. In our tests such counts followed large changes of a gradient, but not always those of about 10%.", "At Y and Fe, a coarser mesh of k-points may change the gradient by up to a quarter, or by 0.04 × 10²¹ V/m² where it is small.", "The gradients are those of the magnetic state, whose order, uneven filling of the orbitals or slight distortion can give a site a gradient or an asymmetry that the structure's symmetry forbids. Where it makes a site's atoms differ, the largest is given. Vzz runs from −18.6 to −16.8 at Ge2 and from −3.19 to +4.09 at Fe. An NQR line leaves out the hyperfine field of that order, which would split it.", "The remaining notes are on the crystal's structure and ground state.", "In its magnetic order, a distortion shifts atoms by up to 0.07 Å, which is averaged out in the structure that is given."]}, "run_times": {"this_property": ["r²SCAN single point with electric field gradients, 2 runs (22 atoms, spin-polarised): 1.9 min (256 k-points) and 3.9 min (576 k-points) on 16 vCPUs (AMD EPYC).", "r²SCAN single point (22 atoms, 256 k-points, spin-polarised): 2.4 min on 16 vCPUs (AMD EPYC).", "Together these used 2.2 vCPU-hours."]}}